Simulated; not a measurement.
{"formula": "CsLiCrTe3", "space_group": "P2_1/m", "property": "band gap", "method": {"name": "HSE06, without phonons or spin–orbit coupling", "program": "dft", "known_error": "In our tests HSE06 left no gap in two magnets that are measured to have one of about 1 eV or more."}, "notes": ["The calculation keeps the crystal's symmetry, so it could miss a gap that needs orbitals or charges to order, or atoms to pair.", "The remaining notes are on the crystal's structure and ground state.", "r²SCAN+rVV10 can give a metal moments that are too large, or that the real one lacks, and can choose the wrong order."], "caution": "The crystal's structure or ground state is in some doubt; see the notes after the results.", "structure": {"cell": {"a": 9.39, "b": 4.047, "c": 10.746, "beta": 113.93}, "sites": [["Cs", "2e", 0.0301, 0.25, 0.2794], ["Li", "2e", 0.5345, 0.25, 0.609], ["Cr", "2e", 0.4769, 0.25, 0.1506], ["Te", "2e", 0.3386, 0.25, 0.8731], ["Te", "2e", 0.6738, 0.25, 0.4215], ["Te", "2e", 0.7323, 0.25, 0.872]], "relaxed_in": "r²SCAN+rVV10", "starting_structure": "a calculated one from the Alexandria database"}, "values": {"band_gap_eV": 0.0}, "ground_state": {"method": "r²SCAN+rVV10", "program": "dft", "energy_above_hull_meV_per_atom": 70, "band_gap_eV": 0.0, "band_gap_with_spin_orbit_eV": 0.0, "magnetic_order": "ferromagnetic", "kind_of_order_is_decided_in_this_method": false}, "notes_on_the_results": {"notes": ["Neither spin has a gap at the Fermi level in HSE06.", "The remaining notes are on the crystal's structure and ground state.", "The magnetic order is undecided, since the lowest states are too close to rank with confidence."]}, "run_times": {"this_property": ["HSE06 single point with band energies, 2 runs (12 atoms, 48 k-points, bands at 11 k-points, spin-polarised): 1.7 to 2.0 min each on 32 vCPUs (Intel Xeon).", "PBEsol+U single point, 6 runs (12 atoms, 12 k-points, spin-polarised): 16 to 29 s each on 4 vCPUs (Intel Xeon), summing to 2.0 min.", "PBEsol+U search for the lowest filling of the orbitals (12 atoms, 12 k-points, spin-polarised, light settings): 16 s on 4 vCPUs (Intel Xeon).", "Together these used 2.1 vCPU-hours."]}}